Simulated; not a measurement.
{"material": "amorphous Hf₂P₂O₉ on GaSb", "family": "amorphous insulators on silicon, germanium and other cubic channels", "design": {"channel": "GaSb", "host": "Hf", "guest": "P", "share": 0.5, "nitrogen": 0}, "what": "one periodic stack of amorphous Hf₂P₂O₉ and GaSb(001), with two interfaces", "formula": "Ga48Hf24O120P24Sb40", "method": "A stack is periodic, with two abrupt interfaces on GaSb(001), and has no native oxide, interlayer, hydrogen or fixed charge. Both of the channel's faces end in Ga. The insulator has just enough extra anions to take the electrons of the faces' cut bonds. The insulator was melted and quenched between the faces by the learned potential PET-MAD, with every mass set to 25 u, under restraints that keep the channel whole, its back bonds free of anions, the anions apart and the film unpolarised. Then r²SCAN relaxed it for up to about eight steps at one k-point, with the channel's inner planes held, and lined up the two sides by the potentials at their atoms. The insulator's edges are medians over 6 cells of the glass alone, which PET-MAD quenched and r²SCAN relaxed. They are from PBE0 with 1/ε∞ of exact exchange, in one snapshot of PET-MAD's zero-point and 300 K vibrations. The channel's edges are HSE06's at r²SCAN's lattice, with the valence edge raised as spin–orbit coupling raises r²SCAN's. The code is our DFT code, but for the channel's lattice and spin–orbit shift and the glass's ε∞, which are VASP's.", "check_against_measurements": {"summary": "This method failed its check, against internal photoemission from one group on 12 channels and photoemission from seven groups on silicon. Between channels, a change in the insulator's conduction edge over the channel's valence edge was 0.68 eV off (root mean square), where 0.5 was allowed and predicting no change gives 0.70. A change of insulator was 0.69 eV off for electrons, against 0.64, and 0.87 for holes, against 0.92. Without silica, both were about twice as far off as predicting no change. Against internal photoemission, the conduction edges of insulators other than silica lay 0.5 eV too low on silicon, on average, and 0.5 eV too high on germanium. Barriers for holes were 0.7 eV too high on average, and Al₂O₃'s and HfO₂'s on silicon 0.9 to 2.3 eV too high. Nine of the alloy channels weren't compared, SiGe among them. The channel's gap, which the barrier for electrons subtracts, is unchecked, as are the density, the permittivity and the bonds.", "properties": {}}, "caveats": ["The potential feels no long-range field, and it sets where the ions near the interface end up, and so the interface's dipole. Melting eight pairs again in r²SCAN moved their mean barriers by up to 0.7 eV, and the standard errors leave that out.", "A stack has a gap if r²SCAN gives it over 0.3 eV at its one k-point. The others are averaged in, and the mean is unsound if they are the majority.", "By our own rule, a cell is partly crystallised if its cations' strongest Bragg peak is over half a perfect crystal's. Glassy ones have 0.15 to 0.4 of it, and some lie between.", "The hybrid's gaps of these glasses can miss those of real films by about 2 eV either way. Silica's is 9.9 eV against a measured 8.9 (Afanas'ev and Stesmans, 2000)."], "this_stack": {"electron_barrier_ev": 3.539, "hole_barrier_ev": 4.266, "r2scan_gap_at_one_k_point_ev": 0.051}, "mean_of_all_stacks": {"electron_barrier_ev": 3.108, "hole_barrier_ev": 4.695, "percent_with_a_gap": 80.0}, "partly_crystallised": false, "strongest_bragg_peak_of_the_cations": 0.198, "mean_atom_of_the_channel_faces": {"bonds_to_insulator_anions": 2.062, "bonds_to_insulator_cations": 0.062, "bonds_along_the_face": 0.0, "share_with_under_four_bonds": 0.062}, "largest_force_left_ev_angstrom": 0.125, "quench_ps": 13.8, "structure_from_learned_potential": {"lattice_angstrom": [[12.272, 0.0, 0.0], [0.0, 12.272, 0.0], [0.0, 0.0, 38.058]], "sites_fractional": [["Ga", 0.0061, 0.013, 0.401], ["Ga", 0.2891, 0.2947, 0.3906], ["Ga", 0.045, 0.5403, 0.4066], ["Ga", 0.2286, 0.7439, 0.4043], ["Ga", 0.5334, 0.9757, 0.4067], ["Ga", 0.7595, 0.284, 0.4071], ["Ga", 0.4948, 0.4987, 0.3992], ["Ga", 0.6907, 0.6886, 0.4041], ["Sb", 0.1233, 0.3892, 0.3606], ["Sb", 0.3944, 0.1211, 0.3656], ["Sb", 0.1205, 0.8766, 0.3621], ["Sb", 0.3692, 0.6325, 0.3629], ["Sb", 0.6221, 0.3717, 0.3619], ["Sb", 0.8693, 0.1362, 0.3654], ["Sb", 0.6292, 0.8553, 0.3597], ["Sb", 0.8749, 0.623, 0.3689], ["Ga", 0.9979, 0.2498, 0.3231], ["Ga", 0.2553, 0.003, 0.3245], ["Ga", 0.9934, 0.7479, 0.324], ["Ga", 0.2523, 0.5065, 0.3214], ["Ga", 0.5011, 0.2469, 0.3219], ["Ga", 0.7527, 0.0021, 0.324], ["Ga", 0.4937, 0.7466, 0.3208], ["Ga", 0.7543, 0.4988, 0.3245], ["Sb", 0.125, 0.125, 0.2821], ["Sb", 0.375, 0.375, 0.2821], ["Sb", 0.125, 0.625, 0.2821], ["Sb", 0.375, 0.875, 0.2821], ["Sb", 0.625, 0.125, 0.2821], ["Sb", 0.875, 0.375, 0.2821], ["Sb", 0.625, 0.625, 0.2821], ["Sb", 0.875, 0.875, 0.2821], ["Ga", 0.0, 0.0, 0.2418], ["Ga", 0.25, 0.25, 0.2418], ["Ga", 0.0, 0.5, 0.2418], ["Ga", 0.25, 0.75, 0.2418], ["Ga", 0.5, 0.0, 0.2418], ["Ga", 0.75, 0.25, 0.2418], ["Ga", 0.5, 0.5, 0.2418], ["Ga", 0.75, 0.75, 0.2418], ["Sb", 0.125, 0.375, 0.2015], ["Sb", 0.375, 0.125, 0.2015], ["Sb", 0.125, 0.875, 0.2015], ["Sb", 0.375, 0.625, 0.2015], ["Sb", 0.625, 0.375, 0.2015], ["Sb", 0.875, 0.125, 0.2015], ["Sb", 0.625, 0.875, 0.2015], ["Sb", 0.875, 0.625, 0.2015], ["Ga", 0.0, 0.25, 0.1612], ["Ga", 0.25, 0.0, 0.1612], ["Ga", 0.0, 0.75, 0.1612], ["Ga", 0.25, 0.5, 0.1612], ["Ga", 0.5, 0.25, 0.1612], ["Ga", 0.75, 0.0, 0.1612], ["Ga", 0.5, 0.75, 0.1612], ["Ga", 0.75, 0.5, 0.1612], ["Sb", 0.125, 0.125, 0.1209], ["Sb", 0.375, 0.375, 0.1209], ["Sb", 0.125, 0.625, 0.1209], ["Sb", 0.375, 0.875, 0.1209], ["Sb", 0.625, 0.125, 0.1209], ["Sb", 0.875, 0.375, 0.1209], ["Sb", 0.625, 0.625, 0.1209], ["Sb", 0.875, 0.875, 0.1209], ["Ga", 0.0102, 0.9911, 0.081], ["Ga", 0.2373, 0.2627, 0.0821], ["Ga", 0.9975, 0.5047, 0.0807], ["Ga", 0.2511, 0.7444, 0.0787], ["Ga", 0.5043, 0.9986, 0.0799], ["Ga", 0.753, 0.246, 0.0813], ["Ga", 0.5049, 0.4933, 0.0788], ["Ga", 0.7415, 0.7558, 0.0786], ["Sb", 0.1439, 0.4078, 0.0428], ["Sb", 0.362, 0.1268, 0.0467], ["Sb", 0.1153, 0.8595, 0.037], ["Sb", 0.3837, 0.6269, 0.0385], ["Sb", 0.6136, 0.3469, 0.0419], ["Sb", 0.8971, 0.1296, 0.045], ["Sb", 0.6406, 0.8982, 0.0363], ["Sb", 0.8625, 0.6216, 0.0397], ["Ga", 1.0, 0.2912, 0.011], ["Ga", 0.2694, 0.9769, 0.0068], ["Ga", 0.9429, 0.7773, 0.9969], ["Ga", 0.2726, 0.554, 0.9822], ["Ga", 0.4705, 0.2036, 0.9935], ["Ga", 0.8031, 0.0182, 0.9949], ["Ga", 0.4922, 0.7841, 0.002], ["Ga", 0.7681, 0.4478, 0.0075], ["P", 0.5491, 0.371, 0.5054], ["O", 0.0093, 0.4951, 0.5827], ["P", 0.1084, 0.1596, 0.832], ["O", 0.7624, 0.6388, 0.613], ["O", 0.6438, 0.4844, 0.7027], ["O", 0.9973, 0.1698, 0.8122], ["O", 0.3847, 0.1695, 0.4757], ["O", 0.1214, 0.6337, 0.9144], ["Hf", 0.1589, 0.2725, 0.5291], ["O", 0.8103, 0.4578, 0.5587], ["O", 0.3931, 0.894, 0.9886], ["Hf", 0.6875, 0.1688, 0.5596], ["P", 0.356, 0.0855, 0.5044], ["P", 0.488, 0.6084, 0.9503], ["P", 0.7716, 0.17, 0.4779], ["O", 0.458, 0.0284, 0.5172], ["O", 0.9698, 0.6933, 0.9572], ["Hf", 0.5314, 0.3746, 0.616], ["Hf", 0.6047, 0.6371, 0.5851], ["P", 0.0112, 0.3012, 0.8844], ["O", 0.5987, 0.0417, 0.5864], ["O", 0.6163, 0.2954, 0.5273], ["O", 0.8691, 0.339, 0.993], ["O", 0.87, 0.3282, 0.7747], ["O", 0.2469, 0.8327, 0.4441], ["O", 0.3101, 0.6207, 0.5671], ["O", 0.163, 0.6261, 0.4261], ["P", 0.4111, 0.9902, 0.9533], ["Hf", 0.795, 0.2738, 0.9449], ["O", 0.1717, 0.8179, 0.5889], ["O", 0.5168, 0.498, 0.5765], ["O", 0.7787, 0.0084, 0.5669], ["P", 0.9131, 0.972, 0.4739], ["Hf", 0.9322, 0.3471, 0.5663], ["O", 0.3951, 0.2896, 0.6202], ["O", 0.0661, 0.3885, 0.7487], ["O", 0.2182, 0.3914, 0.5601], ["O", 0.8002, 0.9136, 0.4828], ["O", 0.6141, 0.8504, 0.4885], ["O", 0.3724, 0.8716, 0.5565], ["O", 0.9006, 0.3685, 0.6883], ["O", 0.0849, 0.7974, 0.7442], ["Hf", 0.9291, 0.6284, 0.6025], ["O", 0.8979, 0.7243, 0.7542], ["O", 0.0584, 0.5977, 0.7483], ["P", 0.1208, 0.4918, 0.7627], ["P", 0.071, 0.6247, 0.9488], ["O", 0.9922, 0.9589, 0.5019], ["O", 0.3812, 0.3948, 0.4174], ["O", 0.6646, 0.2954, 0.7226], ["P", 0.8804, 0.4042, 0.6499], ["O", 0.7773, 0.1287, 0.9642], ["O", 0.2262, 0.2566, 0.4349], ["O", 0.5241, 0.5265, 0.979], ["Hf", 0.4706, 0.6819, 0.6631], ["P", 0.0251, 0.7119, 0.7669], ["P", 0.3399, 0.8925, 0.4621], ["O", 0.7509, 0.821, 0.7197], ["O", 0.139, 0.6946, 0.6795], ["P", 0.6848, 0.9495, 0.5843], ["O", 0.8411, 0.5264, 0.4983], ["O", 0.2871, 0.9921, 0.4835], ["P", 0.8109, 0.5627, 0.5356], ["P", 0.108, 0.3953, 0.9467], ["O", 0.2215, 0.5096, 0.6709], ["O", 0.5052, 0.6927, 0.5413], ["O", 0.5328, 0.3379, 0.4667], ["O", 0.1296, 0.6075, 0.62], ["O", 0.5737, 0.4925, 0.5075], ["O", 0.2838, 0.1429, 0.5313], ["O", 0.0278, 0.4931, 0.9541], ["P", 0.198, 0.6191, 0.6538], ["P", 0.9016, 0.0607, 0.6892], ["P", 0.4206, 0.9365, 0.6621], ["O", 0.1128, 0.8938, 0.6467], ["O", 0.1006, 0.3703, 0.906], ["O", 0.5739, 0.5494, 0.6369], ["P", 0.8371, 0.7335, 0.7181], ["O", 0.7357, 0.7743, 0.4414], ["P", 0.1134, 0.2037, 0.447], ["Hf", 0.3208, 0.1965, 0.6539], ["Hf", 0.0396, 0.1327, 0.6132], ["O", 0.4235, 0.3706, 0.5182], ["O", 0.0117, 0.3547, 0.5194], ["O", 0.912, 0.528, 0.6479], ["O", 0.7031, 0.6205, 0.5411], ["O", 0.2928, 0.0401, 0.9629], ["O", 0.5332, 0.723, 0.9585], ["O", 0.1457, 0.6354, 0.9821], ["O", 0.8321, 0.3946, 0.4277], ["P", 0.077, 0.8682, 0.6086], ["O", 0.3728, 0.9095, 0.6264], ["O", 0.6208, 0.267, 0.5961], ["Hf", 0.8265, 0.2943, 0.7284], ["O", 0.0616, 0.2255, 0.5712], ["O", 0.0186, 0.2808, 0.4421], ["Hf", 0.718, 0.5716, 0.662], ["O", 0.7117, 0.1911, 0.4432], ["O", 0.6644, 0.2915, 0.9163], ["O", 0.3977, 0.8181, 0.4874], ["O", 0.7195, 0.425, 0.9619], ["O", 0.6578, 0.9681, 0.4369], ["O", 0.9414, 0.9333, 0.4365], ["O", 0.976, 0.3677, 0.8531], ["Hf", 0.6847, 0.8843, 0.6707], ["O", 0.0682, 0.1939, 0.8744], ["O", 0.8817, 0.1468, 0.7179], ["O", 0.1273, 0.1757, 0.4856], ["O", 0.3627, 0.615, 0.9488], ["O", 0.3683, 0.0444, 0.6748], ["Hf", 0.0141, 0.335, 0.8008], ["O", 0.8223, 0.2746, 0.4918], ["O", 0.7937, 0.0028, 0.6827], ["O", 0.5883, 0.5956, 0.4195], ["O", 0.0329, 0.7159, 0.8046], ["O", 0.868, 0.8933, 0.9825], ["O", 0.5472, 0.3356, 0.6692], ["O", 0.4171, 0.9414, 0.4349], ["O", 0.72, 0.8998, 0.6205], ["O", 0.0352, 0.4972, 0.4531], ["O", 0.8747, 0.0961, 0.4681], ["O", 0.92, 0.7689, 0.6889], ["O", 0.4973, 0.0722, 0.9707], ["O", 0.7975, 0.622, 0.7077], ["O", 0.2187, 0.3831, 0.4888], ["O", 0.6338, 0.8506, 0.5648], ["Hf", 0.4292, 0.5537, 0.5304], ["O", 0.2972, 0.2984, 0.691], ["O", 0.176, 0.158, 0.6354], ["Hf", 0.1652, 0.5357, 0.5679], ["O", 0.5464, 0.9614, 0.6636], ["O", 0.4697, 0.3102, 0.9623], ["O", 0.8325, 0.2236, 0.5698], ["O", 0.7051, 0.1142, 0.5058], ["O", 0.4873, 0.7257, 0.6108], ["O", 0.104, 0.4845, 0.8021], ["O", 0.1056, 0.1018, 0.4239], ["Hf", 0.1842, 0.5426, 0.4768], ["O", 0.4203, 0.5703, 0.6946], ["O", 0.9419, 0.3309, 0.6243], ["O", 0.2388, 0.5008, 0.7496], ["O", 0.5317, 0.5535, 0.9164], ["O", 0.2232, 0.4287, 0.9564], ["Hf", 0.5034, 0.8589, 0.5284], ["O", 0.0419, 0.9802, 0.594], ["O", 0.1604, 0.2682, 0.8195], ["Hf", 0.3347, 0.7738, 0.5923], ["O", 0.9902, 0.983, 0.7023], ["Hf", 0.3624, 0.3292, 0.467], ["O", 0.4792, 0.3855, 0.7285], ["Hf", 0.9164, 0.3976, 0.4712], ["P", 0.5814, 0.3768, 0.7056], ["P", 0.6976, 0.8755, 0.4611], ["O", 0.9813, 0.7859, 0.6093], ["Hf", 0.0639, 0.8354, 0.6934], ["O", 0.9381, 0.1157, 0.6549], ["Hf", 0.5738, 0.4045, 0.9394], ["O", 0.1683, 0.0585, 0.8351], ["O", 0.6322, 0.7266, 0.67], ["O", 0.3056, 0.6762, 0.6423], ["O", 0.4129, 0.8318, 0.685], ["O", 0.8964, 0.6434, 0.5512], ["Hf", 0.3305, 0.4465, 0.7093], ["O", 0.9174, 0.28, 0.9095], ["O", 0.7566, 0.4108, 0.6437], ["O", 0.3433, 0.5606, 0.4857], ["O", 0.1288, 0.5917, 0.521], ["O", 0.0686, 0.2932, 0.9653]]}, "structure_after_r2scan": {"lattice_angstrom": [[12.272, 0.0, 0.0], [0.0, 12.272, 0.0], [0.0, 0.0, 38.058]], "sites_fractional": [["Ga", 0.0049, 0.0103, 0.4015], ["Ga", 0.2882, 0.2929, 0.3899], ["Ga", 0.0472, 0.5372, 0.4059], ["Ga", 0.2258, 0.7439, 0.404], ["Ga", 0.5322, 0.9753, 0.4061], ["Ga", 0.7579, 0.2826, 0.4072], ["Ga", 0.4943, 0.4983, 0.3987], ["Ga", 0.6921, 0.6882, 0.402], ["Sb", 0.1239, 0.388, 0.3599], ["Sb", 0.3962, 0.1217, 0.366], ["Sb", 0.1189, 0.8764, 0.3618], ["Sb", 0.3683, 0.6338, 0.3632], ["Sb", 0.6225, 0.3712, 0.3618], ["Sb", 0.8691, 0.1352, 0.3663], ["Sb", 0.6294, 0.8561, 0.3588], ["Sb", 0.8763, 0.6203, 0.3689], ["Ga", 0.9966, 0.2484, 0.3233], ["Ga", 0.2559, 0.0028, 0.3249], ["Ga", 0.9923, 0.7461, 0.3239], ["Ga", 0.2531, 0.5069, 0.3213], ["Ga", 0.5013, 0.2468, 0.3217], ["Ga", 0.7531, 0.0027, 0.324], ["Ga", 0.4935, 0.7466, 0.3208], ["Ga", 0.7545, 0.4985, 0.3244], ["Sb", 0.125, 0.125, 0.2821], ["Sb", 0.375, 0.375, 0.2821], ["Sb", 0.125, 0.625, 0.2821], ["Sb", 0.375, 0.875, 0.2821], ["Sb", 0.625, 0.125, 0.2821], ["Sb", 0.875, 0.375, 0.2821], ["Sb", 0.625, 0.625, 0.2821], ["Sb", 0.875, 0.875, 0.2821], ["Ga", 0.0, 0.0, 0.2418], ["Ga", 0.25, 0.25, 0.2418], ["Ga", 0.0, 0.5, 0.2418], ["Ga", 0.25, 0.75, 0.2418], ["Ga", 0.5, 0.0, 0.2418], ["Ga", 0.75, 0.25, 0.2418], ["Ga", 0.5, 0.5, 0.2418], ["Ga", 0.75, 0.75, 0.2418], ["Sb", 0.125, 0.375, 0.2015], ["Sb", 0.375, 0.125, 0.2015], ["Sb", 0.125, 0.875, 0.2015], ["Sb", 0.375, 0.625, 0.2015], ["Sb", 0.625, 0.375, 0.2015], ["Sb", 0.875, 0.125, 0.2015], ["Sb", 0.625, 0.875, 0.2015], ["Sb", 0.875, 0.625, 0.2015], ["Ga", 0.0, 0.25, 0.1612], ["Ga", 0.25, 0.0, 0.1612], ["Ga", 0.0, 0.75, 0.1612], ["Ga", 0.25, 0.5, 0.1612], ["Ga", 0.5, 0.25, 0.1612], ["Ga", 0.75, 0.0, 0.1612], ["Ga", 0.5, 0.75, 0.1612], ["Ga", 0.75, 0.5, 0.1612], ["Sb", 0.125, 0.125, 0.1209], ["Sb", 0.375, 0.375, 0.1209], ["Sb", 0.125, 0.625, 0.1209], ["Sb", 0.375, 0.875, 0.1209], ["Sb", 0.625, 0.125, 0.1209], ["Sb", 0.875, 0.375, 0.1209], ["Sb", 0.625, 0.625, 0.1209], ["Sb", 0.875, 0.875, 0.1209], ["Ga", 0.011, 0.9902, 0.0809], ["Ga", 0.2385, 0.2618, 0.0821], ["Ga", 0.9951, 0.507, 0.0807], ["Ga", 0.2508, 0.7441, 0.0784], ["Ga", 0.503, 0.9997, 0.0798], ["Ga", 0.7545, 0.2442, 0.0814], ["Ga", 0.5059, 0.492, 0.0787], ["Ga", 0.7423, 0.755, 0.0787], ["Sb", 0.1448, 0.4096, 0.043], ["Sb", 0.3603, 0.1239, 0.0448], ["Sb", 0.1115, 0.8552, 0.0361], ["Sb", 0.3826, 0.6242, 0.0377], ["Sb", 0.6097, 0.3404, 0.0412], ["Sb", 0.8968, 0.1279, 0.0439], ["Sb", 0.64, 0.8977, 0.0361], ["Sb", 0.8594, 0.6195, 0.0383], ["Ga", 0.9999, 0.2914, 0.0112], ["Ga", 0.2666, 0.9694, 0.006], ["Ga", 0.9397, 0.7747, 0.9953], ["Ga", 0.2756, 0.5591, 0.9798], ["Ga", 0.4694, 0.1903, 0.9899], ["Ga", 0.7981, 0.0146, 0.9945], ["Ga", 0.4965, 0.7771, 0.0021], ["Ga", 0.7657, 0.4424, 0.0077], ["P", 0.5499, 0.3738, 0.5041], ["O", 0.0108, 0.4931, 0.583], ["P", 0.0831, 0.1554, 0.8304], ["O", 0.765, 0.6354, 0.6138], ["O", 0.6421, 0.4821, 0.7024], ["O", 0.9674, 0.1788, 0.8149], ["O", 0.3933, 0.1662, 0.4733], ["O", 0.1141, 0.6257, 0.912], ["Hf", 0.1608, 0.2727, 0.5286], ["O", 0.812, 0.4561, 0.5584], ["O", 0.3927, 0.8841, 0.988], ["Hf", 0.6896, 0.1725, 0.5592], ["P", 0.3609, 0.0844, 0.5023], ["P", 0.4892, 0.6035, 0.9493], ["P", 0.7708, 0.168, 0.4775], ["O", 0.4608, 0.0239, 0.5156], ["O", 0.967, 0.6881, 0.9562], ["Hf", 0.526, 0.3736, 0.6155], ["Hf", 0.603, 0.6322, 0.5845], ["P", 0.0121, 0.3031, 0.8854], ["O", 0.5987, 0.0504, 0.5877], ["O", 0.6198, 0.298, 0.5251], ["O", 0.8703, 0.3394, 0.992], ["O", 0.8602, 0.3371, 0.774], ["O", 0.24, 0.833, 0.444], ["O", 0.3081, 0.6229, 0.5667], ["O", 0.165, 0.6226, 0.4251], ["P", 0.4089, 0.9739, 0.9528], ["Hf", 0.793, 0.2719, 0.9448], ["O", 0.1711, 0.828, 0.591], ["O", 0.5121, 0.4957, 0.576], ["O", 0.7774, 0.0123, 0.5672], ["P", 0.91, 0.9689, 0.4738], ["Hf", 0.9357, 0.3473, 0.5659], ["O", 0.3925, 0.2843, 0.6188], ["O", 0.0587, 0.3896, 0.7492], ["O", 0.2229, 0.3948, 0.5586], ["O", 0.7976, 0.9093, 0.4824], ["O", 0.6145, 0.8353, 0.4869], ["O", 0.3698, 0.8652, 0.5538], ["O", 0.9003, 0.3627, 0.6886], ["O", 0.0817, 0.7962, 0.7471], ["Hf", 0.9318, 0.6284, 0.6036], ["O", 0.8946, 0.7203, 0.7546], ["O", 0.0569, 0.5974, 0.7495], ["P", 0.1173, 0.4897, 0.7635], ["P", 0.0692, 0.622, 0.9473], ["O", 0.9864, 0.9624, 0.5027], ["O", 0.3795, 0.3936, 0.4166], ["O", 0.6588, 0.2925, 0.7219], ["P", 0.8841, 0.4005, 0.6503], ["O", 0.7727, 0.128, 0.9645], ["O", 0.2269, 0.2537, 0.4344], ["O", 0.5135, 0.5153, 0.9772], ["Hf", 0.4684, 0.6819, 0.6621], ["P", 0.0207, 0.7092, 0.7689], ["P", 0.3371, 0.8912, 0.4602], ["O", 0.7521, 0.8187, 0.7184], ["O", 0.1416, 0.6988, 0.6803], ["P", 0.6814, 0.956, 0.5843], ["O", 0.8434, 0.5275, 0.4986], ["O", 0.2892, 0.9931, 0.4817], ["P", 0.8137, 0.5622, 0.536], ["P", 0.1122, 0.3939, 0.9475], ["O", 0.2178, 0.5114, 0.6703], ["O", 0.5069, 0.6888, 0.5405], ["O", 0.5335, 0.3435, 0.4651], ["O", 0.1263, 0.6125, 0.6201], ["O", 0.5725, 0.4953, 0.5071], ["O", 0.2905, 0.1455, 0.5288], ["O", 0.0304, 0.4899, 0.9549], ["P", 0.1958, 0.6222, 0.6539], ["P", 0.8998, 0.06, 0.6912], ["P", 0.4204, 0.9364, 0.6617], ["O", 0.1076, 0.897, 0.649], ["O", 0.1047, 0.3669, 0.9066], ["O", 0.5738, 0.5469, 0.6358], ["P", 0.839, 0.7321, 0.7178], ["O", 0.7402, 0.7743, 0.4388], ["P", 0.1138, 0.202, 0.4466], ["Hf", 0.3174, 0.1949, 0.6532], ["Hf", 0.0328, 0.1416, 0.6142], ["O", 0.4246, 0.3695, 0.5169], ["O", 0.0136, 0.3545, 0.5188], ["O", 0.9197, 0.5222, 0.6479], ["O", 0.7058, 0.6202, 0.5417], ["O", 0.2924, 0.0271, 0.9613], ["O", 0.5423, 0.7132, 0.9596], ["O", 0.1485, 0.6396, 0.979], ["O", 0.8309, 0.3934, 0.4279], ["P", 0.0736, 0.874, 0.6106], ["O", 0.3785, 0.9102, 0.6251], ["O", 0.6199, 0.2736, 0.5945], ["Hf", 0.8199, 0.2937, 0.7286], ["O", 0.0659, 0.2287, 0.5711], ["O", 0.0191, 0.2794, 0.4414], ["Hf", 0.7162, 0.5681, 0.6619], ["O", 0.7071, 0.1929, 0.4438], ["O", 0.6692, 0.2919, 0.9133], ["O", 0.3977, 0.8174, 0.4849], ["O", 0.7115, 0.4162, 0.9627], ["O", 0.6529, 0.9643, 0.4376], ["O", 0.9436, 0.9276, 0.4371], ["O", 0.9771, 0.3731, 0.8547], ["Hf", 0.6842, 0.8835, 0.6701], ["O", 0.066, 0.1956, 0.8731], ["O", 0.8735, 0.1442, 0.7201], ["O", 0.1276, 0.1758, 0.4853], ["O", 0.365, 0.6208, 0.9464], ["O", 0.3651, 0.0429, 0.6739], ["Hf", 0.002, 0.3396, 0.8019], ["O", 0.8282, 0.2693, 0.4913], ["O", 0.7942, 0.0008, 0.682], ["O", 0.5892, 0.5962, 0.4175], ["O", 0.0235, 0.7097, 0.8066], ["O", 0.8656, 0.8917, 0.9811], ["O", 0.544, 0.3361, 0.6686], ["O", 0.4099, 0.9359, 0.431], ["O", 0.7148, 0.9001, 0.6197], ["O", 0.0358, 0.4949, 0.4524], ["O", 0.8681, 0.0905, 0.4651], ["O", 0.927, 0.7681, 0.6904], ["O", 0.4966, 0.0572, 0.9684], ["O", 0.8008, 0.6216, 0.7058], ["O", 0.2214, 0.3819, 0.4877], ["O", 0.6283, 0.8616, 0.5633], ["Hf", 0.4255, 0.5527, 0.5299], ["O", 0.2956, 0.3005, 0.6892], ["O", 0.1718, 0.1609, 0.6352], ["Hf", 0.1651, 0.536, 0.5676], ["O", 0.5458, 0.9609, 0.6647], ["O", 0.4724, 0.2969, 0.9588], ["O", 0.8343, 0.225, 0.5707], ["O", 0.7058, 0.1131, 0.5059], ["O", 0.4855, 0.7222, 0.6097], ["O", 0.1038, 0.483, 0.8029], ["O", 0.1057, 0.1001, 0.4236], ["Hf", 0.1844, 0.5412, 0.4763], ["O", 0.4184, 0.5662, 0.6919], ["O", 0.9452, 0.3248, 0.6248], ["O", 0.2345, 0.4973, 0.7494], ["O", 0.5348, 0.5513, 0.9153], ["O", 0.2276, 0.4297, 0.9557], ["Hf", 0.503, 0.854, 0.5263], ["O", 0.0364, 0.9862, 0.5967], ["O", 0.1432, 0.2557, 0.8143], ["Hf", 0.3316, 0.7766, 0.5917], ["O", 0.987, 0.9824, 0.7054], ["Hf", 0.3638, 0.326, 0.4657], ["O", 0.4748, 0.3861, 0.7279], ["Hf", 0.9171, 0.3967, 0.4707], ["P", 0.5773, 0.3756, 0.7053], ["P", 0.6968, 0.8696, 0.4601], ["O", 0.9805, 0.7885, 0.61], ["Hf", 0.0676, 0.839, 0.6966], ["O", 0.9409, 0.1174, 0.6581], ["Hf", 0.5722, 0.398, 0.9367], ["O", 0.1303, 0.0473, 0.8305], ["O", 0.6303, 0.7258, 0.6691], ["O", 0.3042, 0.6761, 0.6415], ["O", 0.4089, 0.8312, 0.684], ["O", 0.8989, 0.6419, 0.5523], ["Hf", 0.3264, 0.4464, 0.7088], ["O", 0.9198, 0.2802, 0.9107], ["O", 0.7607, 0.409, 0.6435], ["O", 0.3423, 0.5627, 0.4851], ["O", 0.1283, 0.5877, 0.5205], ["O", 0.0751, 0.2916, 0.9662]]}, "definitions": "The barrier for holes is the channel's valence edge less the insulator's, and that for electrons is the insulator's conduction edge less the channel's. By our own rule, the glass's valence edge passes over one filled level for every 20 anions, which in oxides usually puts it 0.2 to 0.7 eV under the highest, and with nitrogen can put it further. Its conduction edge passes over up to as many empty levels that are spread over fewer than ten atoms.", "run_times": ["r²SCAN and HSE06 on the channel's crystal in our DFT code (8 atoms): 64 s on 16 vCPUs (AMD EPYC).", "melt, quench and vibrations of the glass with PET-MAD, 6 runs (104 atoms): 1,494 to 1,848 s each on 4 vCPUs (AMD EPYC).", "r²SCAN relaxation of the glass in our DFT code, 6 runs (104 atoms): 165 to 645 s each on 16 vCPUs (AMD EPYC, Intel Xeon).", "levels of the glass in our DFT code, once with HSE06 and twice with dielectric-dependent PBE0, 6 runs (104 atoms): 415 to 674 s each on 16 vCPUs (AMD EPYC, Intel Xeon).", "melt and quench of the insulator on the channel with PET-MAD, 10 runs (256 atoms): 584 to 1,584 s each on 16 vCPUs (AMD EPYC, Intel Xeon).", "r²SCAN relaxation of the stack in our DFT code, 10 runs (256 atoms): 396 to 1,062 s each on 16 vCPUs (AMD EPYC, Intel Xeon)."]}